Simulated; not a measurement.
{"formula": "RbNiNpSe3", "space_group": "P2_1/m", "property": "band gap", "method": {"name": "HSE06, without phonons or spin–orbit coupling", "program": "dft", "known_error": "In our tests HSE06 left no gap in two magnets that are measured to have one of about 1 eV or more."}, "notes": ["The calculation keeps the crystal's symmetry, so it could miss a gap that needs orbitals or charges to order, or atoms to pair.", "The remaining notes are on the crystal's structure and ground state.", "A partly filled 5f shell has several states in r²SCAN, and a calculation can end in one that is up to 0.1 eV per atom above the lowest, with another gap and another ranking of the magnetic orders.", "The ground state's moments on neptunium are the spins alone, without the orbital moments that spin–orbit coupling brings. The real moments on neptunium, and their order, may be quite different, or they may vanish.", "r²SCAN puts the filled 5f levels of neptunium too high and the empty ones too low, which can close a gap.", "Without a U, r²SCAN+rVV10 can turn an insulating sulfide or selenide with moments into a metal, as r²SCAN did GaV₄S₈ in our tests, though most such metals had no gap in HSE06 either.", "r²SCAN+rVV10 can give a metal moments that are too large, or that the real one lacks, and can choose the wrong order."], "caution": "The crystal's structure or ground state is in some doubt; see the notes after the results.", "structure": {"cell": {"a": 9.378, "b": 4.092, "c": 9.511, "beta": 108.59}, "sites": [["Rb", "2e", 0.1982, 0.25, 0.2371], ["Ni", "2e", 0.0785, 0.25, 0.5883], ["Np", "2e", 0.6751, 0.25, 0.1578], ["Se", "2e", 0.1171, 0.25, 0.8519], ["Se", "2e", 0.5401, 0.25, 0.8364], ["Se", "2e", 0.8135, 0.25, 0.471]], "relaxed_in": "r²SCAN+rVV10", "starting_structure": "a calculated one from the Alexandria database"}, "values": {"band_gap_eV": 0.0}, "ground_state": {"method": "r²SCAN+rVV10", "program": "dft", "energy_above_hull_meV_per_atom": 30, "band_gap_eV": 0.0, "band_gap_with_spin_orbit_eV": 0.0, "magnetic_order": "antiferromagnetic", "kind_of_order_is_decided_in_this_method": false}, "notes_on_the_results": {"notes": ["The bands touch, cross or nearly do, so any gap is under 0.05 eV.", "The band edges aren't followed once the gap has closed, so how far the bands overlap or have crossed is unknown.", "The remaining notes are on the crystal's structure and ground state.", "The magnetic order is undecided, since the lowest states are too close to rank with confidence."]}, "run_times": {"this_property": ["HSE06 single point with band energies, 2 runs (24 atoms, 18 k-points, bands at 7 k-points, spin-polarised): 39 to 61 min each on 32 vCPUs (Intel Xeon).", "PBEsol+U single point, 7 runs (24 atoms, 6 k-points, spin-polarised): 1.7 to 6.0 min each on 4 vCPUs (Intel Xeon), summing to 27 min.", "PBEsol+U search for the lowest filling of the orbitals (24 atoms, 6 k-points, spin-polarised, light settings): 16 min on 4 vCPUs (Intel Xeon).", "PBEsol+U single point, with its SCF unconverged (24 atoms, 6 k-points, spin-polarised): 4.8 min on 4 vCPUs (Intel Xeon).", "Together these used 57 vCPU-hours."]}}